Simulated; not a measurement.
{"formula": "Sc6RuRh5", "space_group": "Cmmm", "property": "Bader charges", "method": {"name": "r²SCAN, with Bader's analysis of the density", "program": "our DFT code", "known_error": "In our tests on over 100 crystals, our DFT code's and VASP's mean charges of an element differed by 0.01 e in the median, and by about 0.3 e at most, in perchlorates, where our DFT code's match a calculation with all the electrons."}, "notes": ["Sites are numbered by element in the order of the structure's list, and are given only where an element's atoms differ by 0.05 e or more.", "A Bader charge is not an oxidation state: in a salt it's usually smaller, and in an alloy it also counts how the atoms share the space.", "Our own script averages the atoms' charges, and gives any maximum of the density on a bond between two like atoms of a non-metal or metalloid to those atoms.", "Electrons between the atoms, as in an electride, count as an atom's unless the density has a maximum there."], "structure": {"cell": {"a": 4.531, "b": 13.587, "c": 6.419}, "sites": [["Sc", "4k", 0, 0, 0.2474], ["Sc", "8n", 0, 0.3346, 0.2485], ["Ru", "2b", 0.5, 0, 0], ["Rh", "2c", 0.5, 0, 0.5], ["Rh", "4i", 0, 0.1672, 0], ["Rh", "4j", 0, 0.1672, 0.5]], "relaxed_in": "r²SCAN", "starting_structure": "a calculated one from the Alexandria database"}, "values": {"mean_charges_e": {"Sc": 1.56, "Ru": -1.55, "Rh": -1.56}, "charges_of_unlike_sites_e": {"Rh1": -1.57, "Rh2": -1.59, "Rh3": -1.52}, "mean_basin_volumes_Å3": {"Sc": 10.0, "Ru": 22.9, "Rh": 22.9}}, "ground_state": {"method": "r²SCAN", "program": "our DFT code", "energy_above_hull_meV_per_atom": 0, "magnetic_order": "none"}, "run_times": {"this_property": ["Our DFT code, r²SCAN single point with Bader charges (12 atoms, 432 k-points): 43 s on 4 vCPUs (AMD EPYC)."]}}